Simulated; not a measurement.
{"formula": "Y4Mn5ZrO15", "space_group": "P1", "property": "electric field gradients and quadrupole couplings", "method": {"name": "r²SCAN+U (U = 1.7 eV on Mn)", "program": "dft", "known_error": "In our tests on 74 crystals, none a known magnet or with a U, 83 quadrupole couplings lay typically 10% from the measured ones, but small ones can be far off, and in four salts with nearly degenerate d orbitals Fe's Mössbauer splittings were mostly 1.6 to 3 times too large."}, "notes": ["The gradients are for atoms at rest. Vzz is the tensor's principal value of largest size. A coupling is the size of eQVzz/h, for the isotope's tabulated quadrupole moment Q (Stone, IAEA, INDC(NDS)-0833, 2021). A site's number counts its element's sites in the structure's order.", "The gradients are those of the magnetic state, whose order, uneven filling of the orbitals or slight distortion can give a site a gradient or an asymmetry that the structure's symmetry forbids. Where it makes a site's atoms differ, the largest is given. An NQR line leaves out the hyperfine field of that order, which would split it.", "The remaining notes are on the crystal's structure and ground state.", "In our tests on oxides, the gap in r²SCAN with a U missed measured ones by 0.5 eV on average, and was about as often too wide as too narrow.", "r²SCAN+U can choose the wrong magnetic order, or give one to a crystal that really has none."], "caution": "Some of these results are doubtful; see the notes after them.", "values": {"sites": {"Y1": {"Vzz_1e21_V_per_m2": -5.61, "asymmetry": 0.94}, "Y2": {"Vzz_1e21_V_per_m2": 10.8, "asymmetry": 0.42}, "Y3": {"Vzz_1e21_V_per_m2": 9.02, "asymmetry": 0.35}, "Y4": {"Vzz_1e21_V_per_m2": 6.8, "asymmetry": 0.36}, "Y5": {"Vzz_1e21_V_per_m2": 4.11, "asymmetry": 0.42}, "Y6": {"Vzz_1e21_V_per_m2": 6.57, "asymmetry": 0.72}, "Y7": {"Vzz_1e21_V_per_m2": 9.38, "asymmetry": 0.44}, "Y8": {"Vzz_1e21_V_per_m2": 7.71, "asymmetry": 0.53}, "Mn1": {"Vzz_1e21_V_per_m2": 1.93, "asymmetry": 0.47, "Vzz_axis": "at 28° to its shortest bond (to O)", "isotope": "55Mn", "quadrupole_coupling_size_MHz": 15.4, "highest_NQR_line_MHz": 4.44}, "Mn2": {"Vzz_1e21_V_per_m2": 2.26, "asymmetry": 0.81, "Vzz_axis": "at 82° to its shortest bond (to O)", "isotope": "55Mn", "quadrupole_coupling_size_MHz": 18.0, "highest_NQR_line_MHz": 4.92}, "Mn3": {"Vzz_1e21_V_per_m2": -8.78, "asymmetry": 0.12, "Vzz_axis": "towards a neighbouring O", "isotope": "55Mn", "quadrupole_coupling_size_MHz": 70.1, "highest_NQR_line_MHz": 21.0}, "Mn4": {"Vzz_1e21_V_per_m2": 1.3, "asymmetry": 0.9, "Vzz_axis": "at 68° to its shortest bond (to O)", "isotope": "55Mn", "quadrupole_coupling_size_MHz": 10.4, "highest_NQR_line_MHz": 2.8}, "Mn5": {"Vzz_1e21_V_per_m2": 0.97, "asymmetry": 0.5, "Vzz_axis": "at 47° to its shortest bond (to O)", "isotope": "55Mn", "quadrupole_coupling_size_MHz": 7.77, "highest_NQR_line_MHz": 2.23}, "Mn6": {"Vzz_1e21_V_per_m2": 2.47, "asymmetry": 0.3, "Vzz_axis": "at 17° to its shortest bond (to O)", "isotope": "55Mn", "quadrupole_coupling_size_MHz": 19.7, "highest_NQR_line_MHz": 5.82}, "Mn7": {"Vzz_1e21_V_per_m2": 2.32, "asymmetry": 0.33, "Vzz_axis": "at 16° to its shortest bond (to O)", "isotope": "55Mn", "quadrupole_coupling_size_MHz": 18.5, "highest_NQR_line_MHz": 5.45}, "Mn8": {"Vzz_1e21_V_per_m2": -1.53, "asymmetry": 0.65, "Vzz_axis": "at 83° to its shortest bond (to O)", "isotope": "55Mn", "quadrupole_coupling_size_MHz": 12.2, "highest_NQR_line_MHz": 3.42}, "Mn9": {"Vzz_1e21_V_per_m2": 0.81, "asymmetry": 0.81, "Vzz_axis": "at 28° to its shortest bond (to O)", "isotope": "55Mn", "quadrupole_coupling_size_MHz": 6.45, "highest_NQR_line_MHz": 1.76}, "Mn10": {"Vzz_1e21_V_per_m2": -5.99, "asymmetry": 0.36, "Vzz_axis": "towards a neighbouring O", "isotope": "55Mn", "quadrupole_coupling_size_MHz": 47.8, "highest_NQR_line_MHz": 14.0}, "Zr1": {"Vzz_1e21_V_per_m2": 7.01, "asymmetry": 0.55, "isotope": "91Zr", "quadrupole_coupling_size_MHz": 29.8, "highest_NQR_line_MHz": 8.5}, "Zr2": {"Vzz_1e21_V_per_m2": 6.01, "asymmetry": 0.78, "isotope": "91Zr", "quadrupole_coupling_size_MHz": 25.6, "highest_NQR_line_MHz": 7.02}, "O1": {"Vzz_1e21_V_per_m2": -0.84, "asymmetry": 0.83, "isotope": "17O", "quadrupole_coupling_size_MHz": 0.519, "highest_NQR_line_MHz": 0.141}, "O2": {"Vzz_1e21_V_per_m2": -3.97, "asymmetry": 0.26, "isotope": "17O", "quadrupole_coupling_size_MHz": 2.46, "highest_NQR_line_MHz": 0.729}, "O3": {"Vzz_1e21_V_per_m2": -5.94, "asymmetry": 0.18, "isotope": "17O", "quadrupole_coupling_size_MHz": 3.68, "highest_NQR_line_MHz": 1.1}, "O4": {"Vzz_1e21_V_per_m2": 3.54, "asymmetry": 0.03, "isotope": "17O", "quadrupole_coupling_size_MHz": 2.19, "highest_NQR_line_MHz": 0.656}, "O5": {"Vzz_1e21_V_per_m2": -2.51, "asymmetry": 0.8, "isotope": "17O", "quadrupole_coupling_size_MHz": 1.55, "highest_NQR_line_MHz": 0.424}, "O6": {"Vzz_1e21_V_per_m2": 4.11, "asymmetry": 0.02, "isotope": "17O", "quadrupole_coupling_size_MHz": 2.55, "highest_NQR_line_MHz": 0.764}, "O7": {"Vzz_1e21_V_per_m2": 3.89, "asymmetry": 0.7, "isotope": "17O", "quadrupole_coupling_size_MHz": 2.41, "highest_NQR_line_MHz": 0.669}, "O8": {"Vzz_1e21_V_per_m2": -3.13, "asymmetry": 0.91, "isotope": "17O", "quadrupole_coupling_size_MHz": 1.94, "highest_NQR_line_MHz": 0.52}, "O9": {"Vzz_1e21_V_per_m2": 3.57, "asymmetry": 0.78, "isotope": "17O", "quadrupole_coupling_size_MHz": 2.21, "highest_NQR_line_MHz": 0.606}, "O10": {"Vzz_1e21_V_per_m2": 1.31, "asymmetry": 0.41, "isotope": "17O", "quadrupole_coupling_size_MHz": 0.809, "highest_NQR_line_MHz": 0.235}, "O11": {"Vzz_1e21_V_per_m2": 4.04, "asymmetry": 0.56, "isotope": "17O", "quadrupole_coupling_size_MHz": 2.5, "highest_NQR_line_MHz": 0.712}, "O12": {"Vzz_1e21_V_per_m2": 4.78, "asymmetry": 0.16, "isotope": "17O", "quadrupole_coupling_size_MHz": 2.96, "highest_NQR_line_MHz": 0.884}, "O13": {"Vzz_1e21_V_per_m2": 3.45, "asymmetry": 0.37, "isotope": "17O", "quadrupole_coupling_size_MHz": 2.14, "highest_NQR_line_MHz": 0.625}, "O14": {"Vzz_1e21_V_per_m2": -6.51, "asymmetry": 0.18, "isotope": "17O", "quadrupole_coupling_size_MHz": 4.03, "highest_NQR_line_MHz": 1.2}, "O15": {"Vzz_1e21_V_per_m2": -7.04, "asymmetry": 0.5, "isotope": "17O", "quadrupole_coupling_size_MHz": 4.35, "highest_NQR_line_MHz": 1.25}, "O16": {"Vzz_1e21_V_per_m2": 4.59, "asymmetry": 0.23, "isotope": "17O", "quadrupole_coupling_size_MHz": 2.84, "highest_NQR_line_MHz": 0.843}, "O17": {"Vzz_1e21_V_per_m2": 4.78, "asymmetry": 0.2, "isotope": "17O", "quadrupole_coupling_size_MHz": 2.96, "highest_NQR_line_MHz": 0.88}, "O18": {"Vzz_1e21_V_per_m2": 3.8, "asymmetry": 0.42, "isotope": "17O", "quadrupole_coupling_size_MHz": 2.35, "highest_NQR_line_MHz": 0.683}, "O19": {"Vzz_1e21_V_per_m2": 3.44, "asymmetry": 0.06, "isotope": "17O", "quadrupole_coupling_size_MHz": 2.13, "highest_NQR_line_MHz": 0.638}, "O20": {"Vzz_1e21_V_per_m2": -6.48, "asymmetry": 0.45, "isotope": "17O", "quadrupole_coupling_size_MHz": 4.01, "highest_NQR_line_MHz": 1.16}, "O21": {"Vzz_1e21_V_per_m2": -6.5, "asymmetry": 0.28, "isotope": "17O", "quadrupole_coupling_size_MHz": 4.02, "highest_NQR_line_MHz": 1.19}, "O22": {"Vzz_1e21_V_per_m2": 3.99, "asymmetry": 0.58, "isotope": "17O", "quadrupole_coupling_size_MHz": 2.47, "highest_NQR_line_MHz": 0.7}, "O23": {"Vzz_1e21_V_per_m2": 3.42, "asymmetry": 0.56, "isotope": "17O", "quadrupole_coupling_size_MHz": 2.12, "highest_NQR_line_MHz": 0.603}, "O24": {"Vzz_1e21_V_per_m2": 2.13, "asymmetry": 0.94, "isotope": "17O", "quadrupole_coupling_size_MHz": 1.32, "highest_NQR_line_MHz": 0.353}, "O25": {"Vzz_1e21_V_per_m2": 4.46, "asymmetry": 0.04, "isotope": "17O", "quadrupole_coupling_size_MHz": 2.76, "highest_NQR_line_MHz": 0.827}, "O26": {"Vzz_1e21_V_per_m2": -7.77, "asymmetry": 0.5, "isotope": "17O", "quadrupole_coupling_size_MHz": 4.81, "highest_NQR_line_MHz": 1.38}, "O27": {"Vzz_1e21_V_per_m2": -4.89, "asymmetry": 0.59, "isotope": "17O", "quadrupole_coupling_size_MHz": 3.03, "highest_NQR_line_MHz": 0.857}, "O28": {"Vzz_1e21_V_per_m2": 4.6, "asymmetry": 0.17, "isotope": "17O", "quadrupole_coupling_size_MHz": 2.84, "highest_NQR_line_MHz": 0.849}, "O29": {"Vzz_1e21_V_per_m2": 4.42, "asymmetry": 0.23, "isotope": "17O", "quadrupole_coupling_size_MHz": 2.74, "highest_NQR_line_MHz": 0.812}, "O30": {"Vzz_1e21_V_per_m2": 4.26, "asymmetry": 0.17, "isotope": "17O", "quadrupole_coupling_size_MHz": 2.64, "highest_NQR_line_MHz": 0.787}}}, "structure": {"cell": {"a": 6.156, "b": 9.402, "c": 11.892, "alpha": 93.38, "beta": 104.8, "gamma": 109.2}, "sites": [["Y", "1a", 0, 0, 0], ["Y", "1a", 0.0716, 0.6917, 0.4555], ["Y", "1a", 0.1676, 0.3898, 0.9487], ["Y", "1a", 0.2987, 0.1029, 0.4964], ["Y", "1a", 0.5989, 0.1994, 0.9999], ["Y", "1a", 0.6767, 0.8927, 0.4668], ["Y", "1a", 0.7833, 0.5988, 0.9709], ["Y", "1a", 0.9029, 0.3062, 0.5062], ["Mn", "1a", 0.0687, 0.2495, 0.2284], ["Mn", "1a", 0.1036, 0.1294, 0.7279], ["Mn", "1a", 0.2678, 0.6484, 0.2164], ["Mn", "1a", 0.3215, 0.5554, 0.725], ["Mn", "1a", 0.4722, 0.0431, 0.2332], ["Mn", "1a", 0.5091, 0.9435, 0.7267], ["Mn", "1a", 0.6674, 0.4433, 0.2242], ["Mn", "1a", 0.6803, 0.3536, 0.729], ["Mn", "1a", 0.8588, 0.849, 0.2271], ["Mn", "1a", 0.892, 0.7485, 0.7196], ["Zr", "1a", 0.3623, 0.7938, 0.9494], ["Zr", "1a", 0.4717, 0.4918, 0.447], ["O", "1a", 0.0153, 0.7946, 0.9013], ["O", "1a", 0.0331, 0.3521, 0.7257], ["O", "1a", 0.1262, 0.0443, 0.2076], ["O", "1a", 0.1583, 0.2791, 0.3954], ["O", "1a", 0.1791, 0.6205, 0.0429], ["O", "1a", 0.2102, 0.1661, 0.8936], ["O", "1a", 0.2391, 0.5223, 0.5596], ["O", "1a", 0.2575, 0.7559, 0.7485], ["O", "1a", 0.3553, 0.4407, 0.253], ["O", "1a", 0.3656, 0.6684, 0.391], ["O", "1a", 0.3843, 0.9881, 0.0661], ["O", "1a", 0.3937, 0.9, 0.5618], ["O", "1a", 0.4012, 0.5893, 0.8885], ["O", "1a", 0.428, 0.1453, 0.7073], ["O", "1a", 0.5577, 0.8625, 0.2558], ["O", "1a", 0.5536, 0.421, 0.0606], ["O", "1a", 0.5699, 0.0973, 0.3992], ["O", "1a", 0.5938, 0.344, 0.5639], ["O", "1a", 0.6072, 0.9835, 0.895], ["O", "1a", 0.6491, 0.5501, 0.7533], ["O", "1a", 0.7266, 0.2444, 0.2065], ["O", "1a", 0.7255, 0.8085, 0.06], ["O", "1a", 0.7653, 0.4622, 0.3902], ["O", "1a", 0.7768, 0.6899, 0.541], ["O", "1a", 0.7786, 0.3669, 0.8923], ["O", "1a", 0.8251, 0.9543, 0.7193], ["O", "1a", 0.9245, 0.6495, 0.2337], ["O", "1a", 0.9881, 0.8927, 0.3916], ["O", "1a", 0.9966, 0.2326, 0.0643], ["O", "1a", 0.9934, 0.1078, 0.5643]], "relaxed_in": "r²SCAN+U (U = 1.7 eV on Mn)", "starting_structure": "a calculated one from the Materials Project"}, "ground_state": {"method": "r²SCAN+U", "program": "dft", "energy_above_hull_meV_per_atom": 18, "magnetic_order": "antiferromagnetic"}, "notes_on_the_results": {"notes": ["By Löwdin's projections, Mn10's d orbitals hold 5.22 electrons, and dxy + dx²−y² − (dxz + dyz)/2 − dz² is −0.02, with z along the axis of Vzz; Mn3's d orbitals hold 5.19 electrons, and dxy + dx²−y² − (dxz + dyz)/2 − dz² is +0.01, with z along the axis of Vzz; Mn6's d orbitals hold 5.06 electrons, and dxy + dx²−y² − (dxz + dyz)/2 − dz² is +0.34, with z along the axis of Vzz. These counts move charge from anions to cations, so they compare only between sites with like neighbours, and to about 0.03 electron. A positive imbalance makes Vzz more positive, but uneven p orbitals, which aren't counted, often outweigh it.", "Where the asymmetry is near 1, Vzz's sign and axis say little.", "The remaining notes are on the crystal's structure and ground state.", "The electrons with a U may settle in several states, and this is the lowest that a search found in this cell."]}, "run_times": {"this_property": ["r²SCAN+U single point with electric field gradients (100 atoms, 36 k-points, spin-polarised): 9.1 min on 32 vCPUs (Intel Xeon).", "r²SCAN+U single point (100 atoms, 36 k-points, spin-polarised): 24 min on 32 vCPUs (Intel Xeon).", "Together these used 18 vCPU-hours."]}}